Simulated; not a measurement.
{"formula": "Hf6RuSb2", "space_group": "P-62m", "property": "Mössbauer parameters", "of": {"nucleus": "99Ru"}, "method": {"name": "r²SCAN", "program": "dft", "known_error": "In our tests its isomer shifts missed 11 measured ones by 0.06 mm/s on average, of a range of 1.9."}, "notes": ["The parameters are for atoms at rest. Velocities are for the γ ray of 89.4 keV. The coupling is eQVzz, for the excited level's tabulated quadrupole moment Q of +231 mb (Stone, IAEA, INDC(NDS)-0833, 2021).", "The isomer shift is against Ru metal, from the density at the nucleus by a straight line that is fitted to the measured shifts of 11 sites. Four of those are complex ions, which we calculated in salts of our own choice. We haven't compared this nucleus's calculated couplings with measured ones.", "Spin–orbit coupling is left out, which can move the gradients at and beside Hf and Sb. In our tests it moved some heavy elements' by next to nothing, and Bi's in Bi₂Se₃ by over half."], "values": {"sites": {"Ru": {"isomer_shift_mm_per_s": 0.27, "quadrupole_coupling_mm_per_s": 1.4, "Vzz_1e21_V_per_m2": 18.1, "asymmetry": 0, "Vzz_axis": "along c"}}}, "structure": {"cell": {"a": 7.797, "c": 3.585}, "sites": [["Hf", "3f", 0.3993, 0, 0], ["Hf", "3g", 0.7515, 0, 0.5], ["Ru", "1a", 0, 0, 0], ["Sb", "2d", "1/3", "2/3", 0.5]], "relaxed_in": "r²SCAN", "starting_structure": "a calculated one, made by putting other elements into a structure from the Materials Project or the Crystallography Open Database and relaxing it with the learned potential PET-OMat"}, "ground_state": {"method": "r²SCAN", "program": "dft", "energy_above_hull_meV_per_atom": 15, "magnetic_order": "none"}, "notes_on_the_results": {"notes": ["By Löwdin's projections, Ru's d orbitals hold 7.38 electrons, and dxy + dx²−y² − (dxz + dyz)/2 − dz² is +0.05, with z along the axis of Vzz. These counts move charge from anions to cations, so they compare only between sites with like neighbours, and to about 0.03 electron. A positive imbalance makes Vzz more positive, but uneven p orbitals, which aren't counted, often outweigh it."]}, "run_times": {"this_property": ["r²SCAN single point with electric field gradients (9 atoms, 2,783 k-points): 34 s on 16 vCPUs (AMD EPYC).", "r²SCAN single point with electric field gradients (9 atoms, 1,152 k-points): 43 s on 4 vCPUs (AMD EPYC).", "r²SCAN single point (9 atoms, 686 k-points): 51 s on 4 vCPUs (AMD EPYC).", "Together these used 15 vCPU-minutes."]}}